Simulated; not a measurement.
{"title": "H₂O(g) → OH* + H*, at the two atoms of one dimer (bare Ge and bare Ge) on otherwise H-covered Si(001)-2×1", "sort": "dissociative adsorption", "process": "epitaxy on Si from the vapour, or its doping, pretreatment or contamination", "equation": "H₂O(g) → OH* + H*", "surface": "H-covered Si(001)-2×1: rows of dimers, eight to a cell. Each dangling bond bears H, except at the reacting site. The site is the two atoms of one dimer (Ge and Ge), which are bare. What it costs to uncover a site isn't counted. In the equation, * marks a group on the surface.", "molecules": ["water"], "series": [{"series": "dissociative adsorption, as the reaction changes (crystal: Si; face: (001)-2×1; cover of the other sites: H; at the two atoms of one dimer (bare Ge and bare Ge))", "what_changes": "the reaction", "here": "H₂O(g) → OH* + H*"}, {"series": "dissociative adsorption, as the site's atoms change (reaction: H₂O(g) → OH* + H*; crystal: Si; face: (001)-2×1; cover of the other sites: H; site: the two atoms of one dimer)", "what_changes": "the site's atoms", "here": "at the two atoms of one dimer (bare Ge and bare Ge)"}, {"series": "dissociative adsorption, as the cover of the other sites changes (reaction: H₂O(g) → OH* + H*; crystal: Si; face: (001)-2×1; at the two atoms of one dimer (bare Ge and bare Ge))", "what_changes": "the cover of the other sites", "here": "H"}], "method": {"slab": "The slab has 7 atomic layers, and was built at the bulk's r²SCAN+rVV10 lattice constants. Its lowest two layers are held, as is the underside's ending of H. The top's reconstruction and cover were chosen, and weren't tested against others. For this record DFT relaxed all but the 64 held atoms of the slab's 158 (Ge₂Si₁₁₀H₄₆), in a periodic cell of 15.37 by 15.37 Å at 90° (2.36 nm²) that is 25 Å high.", "dft": "Plane-wave PAW DFT in our DFT code, with a cutoff of 540 eV (around which the plane waves fade out), the single k-point (0.25, 0.25), Gaussian smearing of 0.02 eV and a dipole correction. Each gas is one molecule in a box, at the same cutoff. Structures were converged on r²SCAN+rVV10's own forces, to 0.03 eV/Å unless a doubt says otherwise, by our optimiser, in which a learned potential only chooses the next point. Each energy is then a single point with a search for lower electronic states, magnetic ones included. The values in HSE06-D3(BJ), rev-vdW-DF2, RPBE and ωB97M-V are such single points on r²SCAN+rVV10's structures, and not those methods' own minima or saddles. RPBE has no dispersion term, so can put a state that dispersion binds, as it does a large adsorbed molecule, far too high.", "search": "Paths were searched with the potential PET-MAD (PET-MAD-S 1.6, learned from r²SCAN without spin), with D3(BJ) added. From 2 choices of reacting atoms it relaxed 100 poses with the bonds half made, tried to climb from 6 of them to saddles, and drove the bonds from 10 other starts, and found 11 paths, repeats included. One of the lowest paths was then tried in DFT. Each saddle has a negative curvature in DFT, and was followed down on both sides. A lower path, or another reaction altogether, may exist. Any barrier between the gas and the path's start wasn't searched for in DFT.", "clusters": "A value “on a cluster” is the slab's in ωB97M-V, plus the named method's less ωB97M-V's on H14Ge2OSi7, which is cut from each structure around the reacting atoms, with H on its 12 cut bonds. A gas is its own cluster. Those runs are our DFT code's, all-electron and scalar-relativistic, with the functionals in x2c-TZVPPall with added diffuse functions, and with no counterpoise correction. CCSD(T) is on restricted Hartree–Fock orbitals, with a frozen core and frozen natural orbitals, in x2c-TZVPPall, and MP2 adds the step to x2c-QZVPPall with diffuse functions, without extrapolating. Whatever the cluster leaves out, such as most of a molecule's binding by dispersion, stays the hybrid's. As a test of the cut, the change from r²SCAN+rVV10 to ωB97M-V in the barrier differs by 0.00 eV between cluster and slab, or 0% of that value.", "zero_point_terms": "They are harmonic, from the vibrations of 9 atoms at and around the reacting bonds, with all the others held. Each is for r²SCAN+rVV10's own states, and needn't suit a method whose value is between others.", "warnings": "The optimiser's points go through the program's interface for dynamics, which can warn of a trajectory's energy whenever the search jumps to an unrelated structure. A real change of electronic state at a given structure shows against its single point, and is then listed as a doubt."}, "known_errors": ["This sort of step missed our check against measurements. Against 3 measured activation energies of hydrides' and HCl's sticking on Si(001) and Ge(001), with zero-point terms added and the lowest of our mechanisms for each, r²SCAN+rVV10 was off by 0.33 eV on average (98% of their mean size), and too low in each. On the same structures the error was 0.26 eV (77%) in HSE06-D3(BJ), 0.21 eV (62%) in rev-vdW-DF2, 0.19 eV (57%) in RPBE. An apparent activation energy of sticking is only a rough measure of the saddle's energy from the gas.", "In 94 random steps of this kind, a second search with two to four times the tries found a path more than 0.1 eV lower, or one with no barrier, in 6, where barriers averaged 1.0 eV. Six slower ones hadn't ended, and neither search can find a mechanism that wasn't among its routes.", "On our structures, mostly of non-metals, VASP's single points repeated 133 of r²SCAN+rVV10's barriers to 0.008 eV on average (1% of their mean size), and 159 reaction energies to 0.012 eV (1%). A finer k-mesh moved such values by under 0.01 eV on average (under 1%), and by 0.17 eV at most.", "Energies are electronic ones, extrapolated to no smearing, with no zero-point, thermal or entropy terms and no spin–orbit coupling. They hold for this slab and coverage, and the slab's size wasn't varied for this case."], "reacting_bonds": {"site_and_mechanism": "OH goes to a surface Ge atom and H to the other", "bonds_to_form": ["O159–Ge11", "H160–Ge12"], "bonds_to_break": ["O159–H160"]}, "outcome": "One saddle was found on the path.", "values": [{"quantity": "barrier", "definition": "The energy of the saddle less that of the path's start.", "eV": {"r²SCAN+rVV10": 0.66, "CCSD(T) on a cluster": 0.81, "HSE06-D3(BJ)": 0.8, "rev-vdW-DF2": 0.71, "RPBE": 0.8, "ωB97M-V": 0.88}, "agreement": "The slab's 4 methods with dispersion span 0.22 eV, or 33% of r²SCAN+rVV10's value.", "zero_point_term_to_add_eV": {"r²SCAN+rVV10": -0.16}}, {"quantity": "saddle's energy from the gas", "definition": "The energy of the saddle less that of the reactants apart. It's negative where the saddle lies below the gas's level.", "eV": {"r²SCAN+rVV10": 0.03, "CCSD(T) on a cluster": 0.25, "HSE06-D3(BJ)": 0.22, "rev-vdW-DF2": 0.2, "RPBE": 0.56, "ωB97M-V": 0.2}, "agreement": "The slab's 4 methods with dispersion agree on the sign, and span 0.19 eV.", "zero_point_term_to_add_eV": {"r²SCAN+rVV10": -0.07}}, {"quantity": "reverse barrier", "definition": "The energy of the saddle less that of the path's end.", "eV": {"r²SCAN+rVV10": 1.55, "CCSD(T) on a cluster": 1.73, "HSE06-D3(BJ)": 1.61, "rev-vdW-DF2": 1.38, "RPBE": 1.47, "ωB97M-V": 1.77}, "agreement": "The slab's 4 methods with dispersion span 0.39 eV, or 25% of r²SCAN+rVV10's value.", "zero_point_term_to_add_eV": {"r²SCAN+rVV10": -0.06}}, {"quantity": "adsorption energy", "definition": "The energy of the path's start less that of the reactants apart. It's negative where the gas binds, before it reacts. Only places near the reacting sites were searched.", "eV": {"r²SCAN+rVV10": -0.63, "CCSD(T) on a cluster": -0.56, "HSE06-D3(BJ)": -0.58, "rev-vdW-DF2": -0.51, "RPBE": -0.23, "ωB97M-V": -0.68}, "agreement": "The slab's 4 methods with dispersion agree on the sign, and span 0.17 eV, or 27% of r²SCAN+rVV10's value. RPBE, without dispersion, has the same sign as r²SCAN+rVV10.", "zero_point_term_to_add_eV": {"r²SCAN+rVV10": 0.09}}, {"quantity": "reaction energy", "definition": "The energy of the path's end less that of the reactants apart. It's negative where the step releases energy. The product is the minimum in which this path ends, and may not be the lowest.", "eV": {"r²SCAN+rVV10": -1.52, "CCSD(T) on a cluster": -1.49, "HSE06-D3(BJ)": -1.39, "rev-vdW-DF2": -1.18, "RPBE": -0.9, "ωB97M-V": -1.57}, "agreement": "The slab's 4 methods with dispersion agree on the sign, and span 0.39 eV, or 26% of r²SCAN+rVV10's value. RPBE, without dispersion, has the same sign as r²SCAN+rVV10.", "zero_point_term_to_add_eV": {"r²SCAN+rVV10": -0.01}}], "rate_constants": {"about": "log₁₀ of rates in s⁻¹ over one saddle at one site, by harmonic transition-state theory. Each takes its method's energies, and r²SCAN+rVV10's quantum vibrations of the atoms that the zero-point terms cover, with those under 50 cm⁻¹ raised to that. The spread is that of the methods with dispersion. It isn't the whole error, since tunnelling, other paths, anharmonic motion and the other atoms' entropy are left out. None is given where a barrier is too low for the theory, or from a molecule that the method binds by under 3kT. They haven't been checked against measurements, and aren't rates of growth or etching.", "tables": [{"of": "From the gas over the saddle. It's for a free site and an ideal gas at 1 Torr, and holds while adsorbed molecules mostly desorb again. None is given where they would mostly fill the site.", "rates": [{"celsius": 400, "log10_per_second": {"r²SCAN+rVV10": 2.4, "CCSD(T) on a cluster": 0.8, "HSE06-D3(BJ)": 1.0, "rev-vdW-DF2": 1.2, "RPBE": -1.6, "ωB97M-V": 1.1}, "spread_in_decades": 1.6}, {"celsius": 600, "log10_per_second": {"r²SCAN+rVV10": 2.4, "CCSD(T) on a cluster": 1.2, "HSE06-D3(BJ)": 1.3, "rev-vdW-DF2": 1.5, "RPBE": -0.7, "ωB97M-V": 1.4}, "spread_in_decades": 1.2}, {"celsius": 800, "log10_per_second": {"r²SCAN+rVV10": 2.5, "CCSD(T) on a cluster": 1.5, "HSE06-D3(BJ)": 1.6, "rev-vdW-DF2": 1.7, "RPBE": 0.0, "ωB97M-V": 1.7}, "spread_in_decades": 1.0}, {"celsius": 1000, "log10_per_second": {"r²SCAN+rVV10": 2.5, "CCSD(T) on a cluster": 1.7, "HSE06-D3(BJ)": 1.8, "rev-vdW-DF2": 1.9, "RPBE": 0.4, "ωB97M-V": 1.9}, "spread_in_decades": 0.8}]}, {"of": "From the path's start over the saddle. The molecule can desorb instead, so this doesn't rank gases by how readily they react.", "rates": [{"celsius": 400, "log10_per_second": {"r²SCAN+rVV10": 8.1, "CCSD(T) on a cluster": 7.0, "HSE06-D3(BJ)": 7.0, "rev-vdW-DF2": 7.7, "RPBE": null, "ωB97M-V": 6.4}, "spread_in_decades": 1.7}, {"celsius": 600, "log10_per_second": {"r²SCAN+rVV10": 8.9, "CCSD(T) on a cluster": 8.1, "HSE06-D3(BJ)": 8.1, "rev-vdW-DF2": 8.6, "RPBE": null, "ωB97M-V": 7.7}, "spread_in_decades": 1.2}, {"celsius": 800, "log10_per_second": {"r²SCAN+rVV10": 9.5, "CCSD(T) on a cluster": 8.8, "HSE06-D3(BJ)": 8.8, "rev-vdW-DF2": 9.3, "RPBE": null, "ωB97M-V": 8.5}, "spread_in_decades": 1.0}, {"celsius": 1000, "log10_per_second": {"r²SCAN+rVV10": 9.9, "CCSD(T) on a cluster": 9.3, "HSE06-D3(BJ)": 9.3, "rev-vdW-DF2": 9.7, "RPBE": null, "ωB97M-V": 9.0}, "spread_in_decades": 0.9}]}, {"of": "Backwards from the path's end over the saddle.", "rates": [{"celsius": 400, "log10_per_second": {"r²SCAN+rVV10": 1.4, "CCSD(T) on a cluster": 0.1, "HSE06-D3(BJ)": 1.0, "rev-vdW-DF2": 2.7, "RPBE": 2.0, "ωB97M-V": -0.2}, "spread_in_decades": 2.9}, {"celsius": 600, "log10_per_second": {"r²SCAN+rVV10": 4.0, "CCSD(T) on a cluster": 3.0, "HSE06-D3(BJ)": 3.7, "rev-vdW-DF2": 5.0, "RPBE": 4.5, "ωB97M-V": 2.8}, "spread_in_decades": 2.2}, {"celsius": 800, "log10_per_second": {"r²SCAN+rVV10": 5.6, "CCSD(T) on a cluster": 4.8, "HSE06-D3(BJ)": 5.4, "rev-vdW-DF2": 6.4, "RPBE": 6.0, "ωB97M-V": 4.6}, "spread_in_decades": 1.8}, {"celsius": 1000, "log10_per_second": {"r²SCAN+rVV10": 6.8, "CCSD(T) on a cluster": 6.0, "HSE06-D3(BJ)": 6.5, "rev-vdW-DF2": 7.4, "RPBE": 7.1, "ωB97M-V": 5.9}, "spread_in_decades": 1.5}]}]}, "states": {"about": "All of these are r²SCAN+rVV10's, unless a key names another method. An atom's number is its place in the cell, and a bonded neighbour is any atom within about 1.3 times the sum of the covalent radii, which at a saddle can be a mere contact. Energies count from the surface before the step, with any arriving gas far away. An imaginary wavenumber is from DFT's curvature along a direction that the optimiser's model gave, so its size is a lower limit. Stiff vibrations are the harmonic ones above 1300 cm⁻¹, of the atoms around the reacting bonds alone. Bader's charges are left out where their basins were doubtful, and on a slab with covalent bonds between like atoms, where their signs can mislead. Löwdin's are on another scale, and are too positive by the electrons that their orbitals miss, as their mean shows. A slab's gap and edges are those of the whole thin slab at its k-points, surface states and underside included, so they aren't the material's own. Those points omit Γ, so they can overstate even the slab's gap, and serve only to compare states. Where a molecule has no bound empty level, its LUMO is a state of its box. The dipole is the whole cell's, and is positive where its positive end is on top.", "in_order": [{"state": "the surface before the step", "is": "a minimum", "bonded_neighbours_Å": {"Ge11": "Si23 2.38, Si27 2.38, Ge12 2.48", "Ge12": "Si24 2.47, Si28 2.47, Ge11 2.48"}, "loewdin_charges_e": {"Ge11": 0.19, "Ge12": -0.16, "mean of all atoms": 0.04}, "gap_eV": {"r²SCAN+rVV10": 1.22, "HSE06-D3(BJ)": 1.64}, "band_edges_from_the_vacuum_eV": {"r²SCAN+rVV10": {"highest_filled": -5.28, "lowest_empty": -4.06}, "HSE06-D3(BJ)": {"highest_filled": -5.48, "lowest_empty": -3.83}}, "dipole_e_Å": 0.16}, {"state": "the arriving gas", "is": "a molecule of H₂O", "lengths_Å": {"O159–H160": 0.96}, "stiff_vibrations_per_cm": [1642, 3812, 3915], "bonded_neighbours_Å": {"O159": "H160 0.96, H161 0.96", "H160": "O159 0.96"}, "loewdin_charges_e": {"O159": -0.73, "H160": 0.43, "mean of all atoms": 0.04}, "homo_lumo_gap_eV": {"r²SCAN+rVV10": 7.22, "HSE06-D3(BJ)": 7.97}}, {"state": "the path's start", "is": "a minimum", "energy_eV": -0.63, "lengths_Å": {"O159–Ge11": 2.22, "H160–Ge12": 3.15, "O159–H160": 0.97}, "stiff_vibrations_per_cm": [1617, 3676, 3785], "bonded_neighbours_Å": {"Ge11": "O159 2.22, Si27 2.39, Si23 2.39, Ge12 2.51", "Ge12": "Si24 2.46, Si28 2.46, Ge11 2.51", "O159": "H161 0.97, H160 0.97, Ge11 2.22", "H160": "O159 0.97"}, "loewdin_charges_e": {"Ge11": 0.26, "Ge12": -0.25, "O159": -0.6, "H160": 0.44, "mean of all atoms": 0.04}, "gap_eV": {"r²SCAN+rVV10": 1.78, "HSE06-D3(BJ)": 2.19}, "dipole_e_Å": 0.54}, {"state": "the saddle", "is": "a saddle", "energy_eV": 0.03, "lengths_Å": {"O159–Ge11": 1.95, "H160–Ge12": 1.8, "O159–H160": 1.36}, "angles_deg": {"H160–O159–Ge11": 84, "O159–H160–Ge12": 134}, "imaginary_wavenumber_per_cm": 1256, "stiff_vibrations_per_cm": [3753], "bonded_neighbours_Å": {"Ge11": "O159 1.95, Si27 2.38, Si23 2.38, Ge12 2.48", "Ge12": "H160 1.80, Si24 2.40, Si28 2.40, Ge11 2.48", "O159": "H161 0.97, Ge11 1.95", "H160": "Ge12 1.80"}, "loewdin_charges_e": {"Ge11": 0.36, "Ge12": -0.19, "O159": -0.65, "H160": 0.21, "mean of all atoms": 0.04}, "gap_eV": {"r²SCAN+rVV10": 1.96, "HSE06-D3(BJ)": 2.41}, "dipole_e_Å": 0.29}, {"state": "the path's end", "is": "a minimum", "energy_eV": -1.52, "lengths_Å": {"O159–Ge11": 1.8, "H160–Ge12": 1.54, "O159–H160": 3.79}, "stiff_vibrations_per_cm": [2064, 3818], "bonded_neighbours_Å": {"Ge11": "O159 1.80, Si27 2.39, Si23 2.40, Ge12 2.51", "Ge12": "H160 1.54, Si24 2.39, Si28 2.39, Ge11 2.51", "O159": "H161 0.96, Ge11 1.80", "H160": "Ge12 1.54"}, "loewdin_charges_e": {"Ge11": 0.48, "Ge12": 0.02, "O159": -0.72, "H160": -0.01, "mean of all atoms": 0.04}, "gap_eV": {"r²SCAN+rVV10": 1.97, "HSE06-D3(BJ)": 2.43}, "dipole_e_Å": 0.18}]}, "structures": {"about": "Positions in Å of the reacting groups and the atoms that hold them, with the vacuum along +z. The slab is periodic in its plane, so two bonded atoms may be printed a cell apart. The minima and saddles are r²SCAN+rVV10's.", "the path's start": "Ge11 8.65 7.68 14.75; Ge12 11.08 7.69 15.39; Si23 7.79 5.71 13.72; Si24 11.43 5.83 13.81; Si27 7.78 9.67 13.76; Si28 11.43 9.55 13.82; O159 7.81 7.53 16.80; H160 8.62 7.51 17.34; H161 7.40 6.66 16.91", "the saddle": "Ge11 8.53 7.69 14.79; Ge12 10.98 7.69 15.15; Si23 7.77 5.69 13.75; Si24 11.44 5.77 13.79; Si27 7.77 9.69 13.76; Si28 11.44 9.61 13.80; O159 8.55 7.71 16.74; H160 9.89 7.65 16.58; H161 8.20 6.90 17.15", "the path's end": "Ge11 8.36 7.70 15.00; Ge12 10.87 7.69 15.04; Si23 7.78 5.73 13.76; Si24 11.44 5.74 13.77; Si27 7.78 9.65 13.76; Si28 11.43 9.63 13.77; O159 7.63 7.81 16.64; H160 11.41 7.69 16.47; H161 7.73 6.99 17.13"}, "run_times": ["relaxations with the learned potential PET-MAD and D3(BJ) (158 atoms): 49 s on 8 vCPUs (AMD EPYC).", "search for the step's paths with the learned potential PET-MAD and D3(BJ) (161 atoms): 4,130 s on 16 vCPUs (AMD EPYC).", "r²SCAN+rVV10 relaxation in our DFT code, with the learned potential PET-MAD choosing the steps, 2 runs (158 to 161 atoms): 74 to 78 s each on 16 vCPUs (AMD EPYC).", "r²SCAN+rVV10 single point in our DFT code, with a search for lower electronic states, 5 runs (158 to 161 atoms): 112 to 138 s each on 16 vCPUs (AMD EPYC).", "r²SCAN+rVV10 relaxation of a molecule in our DFT code, with the learned potential PET-MAD choosing the steps (3 atoms): 17 s on 8 vCPUs (AMD EPYC).", "r²SCAN+rVV10 single point of a molecule in our DFT code, with a search for lower electronic states (3 atoms): 13 s on 8 vCPUs (AMD EPYC).", "r²SCAN+rVV10 search for saddles and their ends in our DFT code, with the learned potential PET-MAD choosing the steps (161 atoms): 696 s on 16 vCPUs (AMD EPYC).", "rev-vdW-DF2 single point of a molecule in our DFT code, with a search for lower electronic states (3 atoms): 9 s on 8 vCPUs (AMD EPYC).", "RPBE single point of a molecule in our DFT code, with a search for lower electronic states (3 atoms): 5 s on 8 vCPUs (AMD EPYC).", "HSE06-D3(BJ) single point of a molecule in our DFT code, with a search for lower electronic states (3 atoms): 10 s on 8 vCPUs (AMD EPYC).", "ωB97M-V single point of a molecule in our DFT code, with a search for lower electronic states (3 atoms): 30 s on 8 vCPUs (AMD EPYC).", "rev-vdW-DF2 single point in our DFT code, with a search for lower electronic states (158 atoms): 86 s on 16 vCPUs (AMD EPYC).", "RPBE single point in our DFT code, with a search for lower electronic states (158 atoms): 51 s on 16 vCPUs (AMD EPYC).", "HSE06-D3(BJ) single point in our DFT code, with a search for lower electronic states (158 atoms): 23 s on one H200.", "ωB97M-V single point in our DFT code, with a search for lower electronic states (158 atoms): 66 s on one H200.", "rev-vdW-DF2 single points on 3 structures in our DFT code, with a search for lower electronic states (161 atoms): 201 s on 16 vCPUs (AMD EPYC).", "RPBE single points on 3 structures in our DFT code, with a search for lower electronic states (161 atoms): 334 s on 16 vCPUs (Intel Xeon).", "HSE06-D3(BJ) single points on 3 structures in our DFT code, with a search for lower electronic states (161 atoms): 73 s on one H200.", "ωB97M-V single points on 3 structures in our DFT code, with a search for lower electronic states (161 atoms): 224 s on one H200.", "r²SCAN+rVV10 force constants by finite differences in our DFT code, 4 runs (158 to 161 atoms): 857 to 1,950 s each on 16 vCPUs (AMD EPYC, Intel Xeon).", "r²SCAN+rVV10 force constants by finite differences in our DFT code (3 atoms): 33 s on 8 vCPUs (AMD EPYC).", "single points of a molecule or a capped cluster in HSE06-D3(BJ), ωB97M-V, r²SCAN+rVV10, in a triple-zeta basis, in our DFT code, 5 runs (3 to 24 atoms): 4 to 60 s each on 8 vCPUs (AMD EPYC, Intel Xeon).", "CCSD(T) of a molecule or a capped cluster in a triple-zeta basis, with MP2 in a quadruple-zeta one, in our DFT code, 4 runs (21 to 24 atoms): 118 to 312 s each on 32 vCPUs (AMD EPYC, Intel Xeon).", "CCSD(T) of a molecule or a capped cluster in a triple-zeta basis, with MP2 in a quadruple-zeta one, in our DFT code (3 atoms): 6 s on 8 vCPUs (AMD EPYC)."]}